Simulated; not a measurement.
{"formula": "Eu2Au6Al3", "space_group": "R-3c", "property": "orbital make-up of the electronic states", "method": {"name": "r²SCAN, with Löwdin's projections of the states", "program": "our DFT code", "known_error": "In our tests on 61 crystals, our DFT code and VASP agreed within 0.05 eV on a centre and 1 point on a share nine times in ten, but another choice of orbitals often changes a share by 10 to 60% of itself, and typically moves a centre by 0.1 eV, or by 0.3 for an early metal's d and 0.7 for a metal's p."}, "notes": ["Our DFT code projects the states on free atoms' orbitals, made orthogonal by Löwdin's method, and our own script averages over energy, so counts and shares are approximate.", "A shell's centre is the mean energy of the middle 80% of its filled states, over all its element's atoms, and its marks are the means around their 10% and 90% points. Its count includes its share of the bonds, so a formally empty shell has one too.", "Energies are from the Fermi level, and states are counted down to −12 eV, or −17 for Eu 5d and Al 3p. A shell may have gaps between its marks, so its centre is a mean and needn't be a level. Weight in a distant band can pull a mark far out, and the centre too.", "Densities of states are of both spins, and are converged to about 5%, except beside narrow peaks and in dips. Those at the Fermi level are averaged over about 0.1 eV, so beside a steep edge they take in its tail.", "The rest of the states lies in shells that aren't named, such as most elements' outer s, or in no orbital, as between the atoms. Most metals' empty p shells aren't projected on, so their neighbours' counts and shares take in part of that weight.", "The d shell of Eu is wide enough to take in part of the neighbours' states, so its weight in the filled states and at the Fermi level can be too high.", "These states are calculated without spin–orbit coupling, which would split Au 5d and Eu 4f.", "The remaining notes are on the crystal's structure and ground state.", "r²SCAN puts Eu's filled 4f levels too high, which narrows the gap of a compound of divalent Eu or closes it, and its volume can be 5% too small.", "r²SCAN can choose the wrong magnetic order in a metal."], "caution": "The crystal's structure or ground state is in some doubt; see the notes after the results.", "structure": {"cell": {"a": 8.402, "c": 21.732}, "sites": [["Eu", "12c", 0, 0, 0.0894], ["Au", "36f", 0.0185, 0.3724, 0.3486], ["Al", "18e", 0.1931, 0, 0.25]], "relaxed_in": "r²SCAN", "starting_structure": "a calculated one from the Materials Project"}, "values": {"filled_shells": {"Eu 5d": {"electrons_per_atom": 1.7, "centre_eV": -3.31, "lower_mark_eV": -7.1, "upper_mark_eV": -0.3}, "Eu 4f": {"electrons_per_atom": 6.8, "centre_eV": -0.29, "lower_mark_eV": -0.4, "upper_mark_eV": -0.2}, "Au 5d": {"electrons_per_atom": 9.6, "centre_eV": -5.01, "lower_mark_eV": -6.3, "upper_mark_eV": -3.5}, "Al 3p": {"electrons_per_atom": 2.5, "centre_eV": -3.68, "lower_mark_eV": -7.4, "upper_mark_eV": -0.4}}, "states_at_the_fermi_level_per_eV_per_atom": 0.56, "mean_states_per_eV_per_atom_in_ranges_from_the_fermi_level": {"−1.5 to 0 eV": 1.17, "−0.3 to 0 eV": 2.82, "0 to 0.3 eV": 0.37, "0 to 1.5 eV": 0.36}, "shares_at_the_fermi_level_percent": {"Eu 4f": 34, "Al 3p": 25, "Eu 5d": 17, "Au 5d": 7, "the rest": 17}, "states_at_the_fermi_level_per_eV_per_atom_of_its_element": {"Eu 5d": 0.52, "Eu 4f": 1.03, "Au 5d": 0.076, "Al 3p": 0.51}}, "ground_state": {"method": "r²SCAN", "program": "our DFT code", "energy_above_hull_meV_per_atom": 0, "magnetic_order": "ferromagnetic", "kind_of_order_is_decided_in_this_method": false}, "notes_on_the_results": {"notes": ["Within 1.5 eV of the Fermi level the density of states, per eV and atom and averaged over about 0.1 eV, is highest (5.45) at −0.30 eV. It stays above half of that from −0.38 to −0.18 eV. Within 1.5 eV of the Fermi level it is lowest (0.19) at the upper end of that range.", "The remaining notes are on the crystal's structure and ground state.", "The magnetic order is undecided, since the lowest states are too close to rank with confidence.", "Spin–orbit coupling takes the ground state's density of states at the Fermi level from 0.56 to 0.71 per eV per atom. So large a change may come from a sharp peak, and is then unreliable."]}, "run_times": {"this_property": ["Our DFT code, r²SCAN single point with density of states (22 atoms, 5×5×5 k-mesh, 10×10×10 k-mesh for the density of states, spin-polarised): 2.3 min on 16 vCPUs (AMD EPYC)."]}}